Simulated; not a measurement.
{"formula": "Na2PbNiO4", "space_group": "P2/m", "property": "relaxed structure and formation energy", "method": {"name": "r²SCAN+U (U = 2.4 eV on Ni)", "program": "dft", "known_error": "On oxides and halides with a U in our tests, it missed measured formation enthalpies by 0.03 eV per atom and volumes by 1% on average. Its competing phases and elements may have used any of our builds. Put on one zero, their energies agreed within 0.13 meV per atom in nine of ten, but about one magnetic run in fifty ended in another state."}, "notes": ["A learned potential took the relaxation's first steps, and DFT finished it. No distortion of lower symmetry was looked for, except any that an order of spins or orbitals brings, so the crystal may be unstable against one.", "The values with spin–orbit coupling rest on a further run, with no atom moved and the spins started along c. All the others leave it out. In our tests on four compounds of Pb, formation energies lay 0.12 eV per atom below measured enthalpies on average without the coupling, and 0.03 below with it.", "The hull is built from a list of measured and predicted phases of these elements, in the same method. Most of those were relaxed by a learned potential and then loosely by DFT, which in a few left the potential's cell as it was.", "The energies of the metals with a U, and of O₂, F₂ and Cl₂, each have a shift that is fitted to measured formation enthalpies.", "A label such as Na1 counts that element's sites, in the structure's order.", "The formation energy is relative to bcc Na, fcc Pb, Ni's fitted energy and O₂'s fitted energy.", "Our list of phases has no other structure of this formula, so none was compared.", "Its gap is called direct or indirect in the zone of the magnetic cell, which is twice as large as the crystal's primitive cell and folds its bands.", "In our tests on oxides of divalent Mn or Ni, the gap in r²SCAN with a U was mostly too narrow, by up to 1.8 eV.", "r²SCAN+U can choose the wrong magnetic order, or give one to a crystal that really has none."], "values": {"formation_energy_eV_per_atom": -1.463, "energy_above_hull_meV_per_atom": 21, "band_gap_eV": 1.29, "gap_is_direct": false, "least_direct_gap_eV": 1.31, "density_g_per_cm3": 6.56, "volume_Å3_per_atom": 11.89, "magnetic_order": "antiferromagnetic", "kind_of_order_is_decided_in_this_method": true, "net_moment_μB_per_formula_unit": 0.0, "formation_energy_with_spin_orbit_eV_per_atom": -1.434, "band_gap_with_spin_orbit_eV": 1.31, "dimensions_of_bonding": 3, "is_polar": false, "nearest_neighbours_Å": {"Ni–O": 2.12, "Pb–O": 2.13, "Na–O": 2.38}, "neighbours": {"Na1": "6 O (2 at 2.39 and 4 at 2.45 Å) [NaO₆ octahedron, angles 83 to 97°]", "Na2": "6 O (4 at 2.38 and 2 at 2.39 Å) [NaO₆ octahedron, angles 82 to 98°]", "Pb": "6 O (2 at 2.13 and 4 at 2.23 Å) [PbO₆ octahedron, angles 85 to 95°]", "Ni": "6 O (2 at 2.12 and 4 at 2.16 Å) [NiO₆ octahedron, angles 83 to 97°]", "O1": "1 Ni at 2.12 Å, 2 Pb at 2.23 Å and 3 Na (2 at 2.38 and 1 at 2.39 Å)", "O2": "1 Pb at 2.13 Å, 2 Ni at 2.16 Å and 3 Na (1 at 2.39 and 2 at 2.45 Å)"}, "shortest_distances_of_other_pairs_Å": {"Na–Na": 3.17, "Pb–Ni": 3.17, "Pb–Pb": 3.24, "Ni–Ni": 3.24, "Na–Pb": 3.27, "Na–Ni": 3.27}, "lowest_mixture_of_other_formulas": [{"formula": "Na2PbO3", "space_group": "C2/c", "share_of_atoms": 0.75, "formation_energy_eV_per_atom": -1.568, "structure_is_from": "the Materials Project"}, {"formula": "NiO", "space_group": "Fm-3m", "share_of_atoms": 0.25, "formation_energy_eV_per_atom": -1.234, "structure_is_from": "the Materials Project"}], "energy_above_that_mixture_meV_per_atom": 21}, "structure": {"cell": {"a": 5.445, "b": 3.235, "c": 5.682, "beta": 108.14}, "sites": [["Na", "1a", 0, 0, 0], ["Na", "1e", 0.5, 0.5, 0], ["Pb", "1f", 0, 0.5, 0.5], ["Ni", "1g", 0.5, 0, 0.5], ["O", "2m", 0.2487, 0, 0.7202], ["O", "2n", 0.2668, 0.5, 0.294]], "relaxed_in": "r²SCAN+U (U = 2.4 eV on Ni)", "before_relaxation": {"source": "a calculated one from the Alexandria database", "space_group": "P2/m", "cell": {"a": 5.514, "b": 3.273, "c": 5.776, "beta": 108.09}, "sites": [["Na", "1a", 0, 0, 0], ["Na", "1e", 0.5, 0.5, 0], ["Pb", "1f", 0, 0.5, 0.5], ["Ni", "1g", 0.5, 0, 0.5], ["O", "2m", 0.2489, 0, 0.7201], ["O", "2n", 0.2675, 0.5, 0.2949]]}}, "notes_on_the_results": {"notes": ["Through its 6 O, Na1 shares edges with 6 Na, 4 Pb and 2 Ni, and corners with 6 Ni. Through its 6 O, Na2 shares edges with 6 Na, 2 Pb and 4 Ni, and corners with 6 Pb. Through its 6 O, Pb shares edges with 6 Na, 2 Pb and 4 Ni, and corners with 6 Na. Through its 6 O, Ni shares edges with 6 Na, 4 Pb and 2 Ni, and corners with 6 Na.", "The relaxed crystal is itself among the listed phases, one from Alexandria.", "Occupations of the d shells' natural orbitals, out of 1 for each spin, with U = 2.4 eV on Ni: Ni, majority 1.00 × 5 and minority 1.00, 0.99 × 2, 0.15, 0.14."]}, "run_times": {"relaxation_and_ground_state": ["The learned potential PET-OMat, first guess at the structure, which DFT may not use (8 atoms): 11 s on 4 vCPUs (AMD EPYC).", "r²SCAN+U single point, 18 runs: from 8 s (8 atoms, 54 k-points, spin-polarised, light settings) to 27 s (8 atoms, 384 k-points, spin-polarised) on 4 vCPUs (Intel Xeon), summing to 3.9 min.", "r²SCAN+U single point, 2 runs (spin-polarised): 5 s (32 atoms, 24 k-points, light settings) and 6 s (16 atoms, 192 k-points) on 16 vCPUs (AMD EPYC).", "r²SCAN+U relaxation (8 atoms, 96 k-points, spin-polarised, 6 steps): 11 s on 16 vCPUs (Intel Xeon).", "r²SCAN+U single point with band energies, 2 runs (16 atoms, 192 k-points, spin-polarised): 14 s (bands at 10 k-points) and 34 s (bands at 121 k-points) on 16 vCPUs (Intel Xeon).", "r²SCAN+U single point with band energies (16 atoms, 30 k-points, bands at 13 k-points, spin-polarised): 27 s on 4 vCPUs (Intel Xeon).", "r²SCAN+U+SOC single point with band energies (16 atoms, 30 k-points, bands at 13 k-points): 11 s on 16 vCPUs (AMD EPYC).", "Together these used 40 vCPU-minutes."]}}